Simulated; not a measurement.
{"formula": "C7H6CdN4S2", "space_group": "P2_1/c", "property": "Bader charges", "method": {"name": "r²SCAN+rVV10, with Bader's analysis of the density", "program": "our DFT code", "known_error": "In our tests on over 100 crystals, our DFT code's and VASP's mean charges of an element differed by 0.01 e in the median, and by about 0.3 e at most, in perchlorates, where our DFT code's match a calculation with all the electrons."}, "notes": ["Sites are numbered by element in the order of the structure's list, and are given only where an element's atoms differ by 0.05 e or more.", "A Bader charge is not an oxidation state: in a salt it's usually smaller, and in an alloy it also counts how the atoms share the space.", "Our own script averages the atoms' charges, and gives any maximum of the density on a bond between two like atoms of a non-metal or metalloid to those atoms.", "The remaining notes are on the crystal's structure and ground state.", "The gap in r²SCAN+rVV10 is typically 20 to 30% too narrow, by our tests."], "values": {"mean_charges_e": {"Cd": 1.26, "C": 0.47, "N": -1.36, "H": 0.09, "S": 0.17}, "charges_of_unlike_sites_e": {"C1": 0.55, "C2": 0.55, "C3": 0.56, "C4": 0.57, "C5": 0.57, "C6": 0.56, "C7": -0.03, "N1": -1.41, "N2": -1.31, "N3": -1.31, "N4": -1.42, "H1": 0.1, "H2": 0.13, "H3": 0.07, "H4": 0.11, "H5": 0.07, "H6": 0.04}, "mean_basin_volumes_Å3": {"Cd": 15.4, "C": 9.9, "N": 16.8, "H": 5.9, "S": 29.0}}, "structure": {"cell": {"a": 8.218, "b": 9.474, "c": 14.899, "beta": 119.24}, "sites": [["Cd", "4e", 0.2308, 0.2175, 0.3772], ["C", "4e", 0.1059, 0.2075, 0.5527], ["C", "4e", 0.1056, 0.2288, 0.6443], ["C", "4e", 0.1754, 0.5572, 0.2901], ["C", "4e", 0.334, 0.1261, 0.0996], ["C", "4e", 0.3348, 0.1025, 0.1927], ["C", "4e", 0.3241, 0.614, 0.9784], ["C", "4e", 0.4622, 0.5028, 0.7685], ["N", "4e", 0.2008, 0.0452, 0.8394], ["N", "4e", 0.2206, 0.1787, 0.2143], ["N", "4e", 0.2225, 0.2207, 0.0314], ["N", "4e", 0.2624, 0.5061, 0.9374], ["H", "4e", 0.0126, 0.1326, 0.4959], ["H", "4e", 0.0125, 0.1702, 0.6626], ["H", "4e", 0.406, 0.5411, 0.8168], ["H", "4e", 0.4275, 0.0682, 0.0809], ["H", "4e", 0.4022, 0.5461, 0.1821], ["H", "4e", 0.4838, 0.5919, 0.7291], ["S", "4e", 0.1484, 0.7009, 0.2238], ["S", "4e", 0.3994, 0.7331, 0.5331]], "relaxed_in": "r²SCAN+rVV10", "starting_structure": "a measured one from the Crystallography Open Database"}, "ground_state": {"method": "r²SCAN+rVV10", "program": "our DFT code", "energy_above_hull_meV_per_atom": 240, "magnetic_order": "none"}, "notes_on_the_results": {"notes": ["The basins leave out 3% of the cell, where the density is under 0.001 electrons per bohr³."]}, "run_times": {"this_property": ["Our DFT code, r²SCAN+rVV10 single point with Bader charges (80 atoms, 40 k-points): 78 s on 16 vCPUs (AMD EPYC)."]}}